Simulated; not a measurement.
{"formula": "TiPt2Cu", "space_group": "Pmmn", "property": "orbital make-up of the electronic states", "method": {"name": "r²SCAN, with Löwdin's projections of the states", "program": "our DFT code", "known_error": "In our tests on 61 crystals, our DFT code and VASP agreed within 0.05 eV on a centre and 1 point on a share nine times in ten, but another choice of orbitals often changes a share by 10 to 60% of itself, and typically moves a centre by 0.1 eV, or by 0.3 for an early metal's d and 0.7 for a metal's p."}, "notes": ["Our DFT code projects the states on free atoms' orbitals, made orthogonal by Löwdin's method, and our own script averages over energy, so counts and shares are approximate.", "A shell's centre is the mean energy of the middle 80% of its filled states, over all its element's atoms, and its marks are the means around their 10% and 90% points. Its count includes its share of the bonds, so a formally empty shell has one too.", "Energies are from the Fermi level, and states are counted down to −12 eV, or −17 for Ti 3d. A shell may have gaps between its marks, so its centre is a mean and needn't be a level. Weight in a distant band can pull a mark far out, and the centre too.", "Densities of states are of both spins, and are converged to about 5%, except beside narrow peaks and in dips. Those at the Fermi level are averaged over about 0.1 eV, so beside a steep edge they take in its tail.", "The rest of the states lies in shells that aren't named, such as most elements' outer s, or in no orbital, as between the atoms. Most metals' empty p shells aren't projected on, so their neighbours' counts and shares take in part of that weight.", "These states are calculated without spin–orbit coupling, which would split Pt 5d."], "caution": "The crystal's structure or ground state is in some doubt; see the notes after the results.", "values": {"filled_shells": {"Ti 3d": {"electrons_per_atom": 2.8, "centre_eV": -2.66, "lower_mark_eV": -5.7, "upper_mark_eV": -0.3}, "Pt 5d": {"electrons_per_atom": 9.0, "centre_eV": -3.79, "lower_mark_eV": -5.8, "upper_mark_eV": -1.5}, "Cu 3d": {"electrons_per_atom": 9.7, "centre_eV": -2.89, "lower_mark_eV": -4.7, "upper_mark_eV": -1.6}}, "states_at_the_fermi_level_per_eV_per_atom": 0.42, "mean_states_per_eV_per_atom_in_ranges_from_the_fermi_level": {"−1.5 to 0 eV": 0.71, "−0.3 to 0 eV": 0.49, "0 to 0.3 eV": 0.36, "0 to 1.5 eV": 0.54}, "shares_at_the_fermi_level_percent": {"Ti 3d": 45, "Pt 5d": 22, "Cu 3d": 7, "the rest": 27}, "states_at_the_fermi_level_per_eV_per_atom_of_its_element": {"Ti 3d": 0.74, "Pt 5d": 0.18, "Cu 3d": 0.11}}, "structure": {"origin_choice": 2, "cell": {"a": 4.449, "b": 5.486, "c": 4.679}, "sites": [["Ti", "2a", 0.25, 0.25, 0.1653], ["Pt", "4e", 0.25, 0.0007, 0.6853], ["Cu", "2b", 0.25, 0.75, 0.1813]], "relaxed_in": "r²SCAN", "starting_structure": "a calculated one from the Alexandria database"}, "ground_state": {"method": "r²SCAN", "program": "our DFT code", "energy_above_hull_meV_per_atom": 17, "magnetic_order": "none"}, "notes_on_the_results": {"notes": ["Within 1.5 eV of the Fermi level the density of states, per eV and atom and averaged over about 0.1 eV, is highest (1.50) at −1.25 eV. Within 1.5 eV of the Fermi level it is lowest (0.35) at +0.20 eV.", "The remaining notes are on the crystal's structure and ground state.", "The crystal lies 17 meV per atom above another structure of this formula, one from Alexandria in space group I4/mmm."]}, "run_times": {"this_property": ["Our DFT code, r²SCAN single point with density of states (8 atoms, 448 k-points, 2,520-point k-mesh for the density of states): 26 s on 16 vCPUs (Intel Xeon)."]}}